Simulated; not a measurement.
{"formula": "ScS0.733As0.267", "space_group": "Fm-3m", "property": "random alloy", "of": {"alloy": "ScS1-xAsx", "x": 0.267}, "method": {"name": "r²SCAN on a special quasirandom cell of 60 atoms, at 0 K and without the entropy of mixing", "program": "The DFT code, and icet 4.0 for the arrangement", "known_error": "We have no test on such alloys, and in our tests on eight alloys of two metals, the mixing energy missed the measured or fitted one by 17 meV per atom on average, and by 48 in Cu–Au."}, "notes": ["Neither end member was found to have moments, and the cell was calculated without spin.", "The distances are means over each shared site's 6 nearest atoms.", "The formation energy is relative to hcp Sc (ferromagnetic in r²SCAN, unlike the real metal; the moments lower that metal by about 40 meV per Sc atom), black As (not its usual form) and orthorhombic S₈."], "structure": {"cell": {"a": 5.284}, "sites": [["Sc", "4a", 0, 0, 0], [{"S": 0.733, "As": 0.267}, "4b", 0.5, 0.5, 0.5]], "relaxed_in": "r²SCAN", "starting_structure": "one between the relaxed ScS and ScAs, both begun in the structure of ScS, which is a calculated one from the Materials Project"}, "values": {"mixing_energy_meV_per_atom": -10.2, "interaction_parameter_eV_per_shared_site": -0.104, "formation_energy_eV_per_atom": -1.981, "density_g_per_cm3": 3.98, "volume_Å3_per_atom": 18.45, "volume_above_vegards_law_percent": 0.3, "mean_nearest_neighbour_distances_Å": {"Sc–S": 2.64, "Sc–As": 2.66}}, "ground_state": {"method": "r²SCAN", "program": "dft", "energy_above_hull_meV_per_atom": 12}, "notes_on_the_results": {"notes": ["Among measured and predicted phases the hull is of ScS (P6_3/mmc) and Sc3As2S (Immm), and lies 22 meV per atom below the end members in this structure, from which the mixing energy is taken.", "The mixing energy takes the end members on the cell's own k-points, and would be −10.4 meV per atom with them on their usual meshes. In our tests on small cells of metals, the k-points left errors of up to 4 meV per atom in the mixing energy.", "The structure is the supercell's average, in ScS's symmetry, and the atoms lie up to 0.06 Å from its sites. A learned potential took the relaxation's first steps, and DFT finished it."]}, "run_times": {"this_property": ["r²SCAN single point, 4 runs (2 atoms): from 3 s (12×12×12 k-mesh, spin-polarised, light settings) to 4 s (6×6×6 k-mesh, spin-polarised) on 4 vCPUs (AMD EPYC), summing to 13 s.", "r²SCAN relaxation, 2 runs (2 atoms, 4 steps): 4 s (14×14×14 k-mesh) and 5 s (18×18×18 k-mesh) on 4 vCPUs (AMD EPYC).", "r²SCAN single point with band energies (2 atoms, 11×11×11 k-mesh, bands at 199 k-points): 4 s on 4 vCPUs (AMD EPYC).", "The learned potential PET-MAD, first guess at the structure, which DFT may not use (2 atoms): 18 s on 4 vCPUs (AMD EPYC).", "r²SCAN single point, 6 runs (2 atoms): from 4 s (11×11×11 k-mesh, light settings) to 12 s (2,880 k-points) on 4 vCPUs (AMD EPYC), summing to 39 s.", "r²SCAN single point (60 atoms, 96 k-points): 2.6 min on 16 vCPUs (AMD EPYC).", "r²SCAN relaxation, 2 runs (2 atoms, 4 steps): 8 s (13×13×13 k-mesh) and 9 s (17×17×17 k-mesh) on 4 vCPUs (AMD EPYC).", "r²SCAN relaxation (60 atoms, 48 k-points, 4 steps): 2.5 min on 16 vCPUs (AMD EPYC).", "r²SCAN single point with band energies (2 atoms, 10×10×10 k-mesh, bands at 177 k-points): 4 s on 4 vCPUs (AMD EPYC).", "The learned potential PET-MAD, relaxations of the shaken end members, with the choice of their supercell (60 atoms): 26 s on 4 vCPUs (Intel Xeon).", "icet and the learned potential PET-MAD, search for a special quasirandom structure, and its relaxation to start DFT from (60 atoms): 32 s on 4 vCPUs (Intel Xeon).", "Together these used 93 vCPU-minutes.", "Its runs, timed or not, include those on its pure end members."]}}